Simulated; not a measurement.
{"formula": "MoMnFeAl", "space_group": "F-43m", "property": "magnetic moments under pressure", "method": {"name": "r²SCAN, from cells of slightly less and more volume with the shape and atoms relaxed, at 0 K", "program": "dft", "known_error": "In our tests of r²SCAN on three strongly magnetic metals, the net moment's fall with pressure was within 12% of the measured one in two of them, but three times too small in YFe₂, and in 29 crystals whose d ln m/d ln V was 1 or more, another meta-GGA found no magnetic order in half, and typically differed by a factor of two in the rest."}, "notes": ["The remaining notes are on the crystal's structure and ground state.", "r²SCAN puts the magnetic metals Cr, Fe and Co too low in energy beside many of their compounds, so one that has been made can seem unstable, most of all where that element is among its competing phases.", "r²SCAN can give a metal moments that are too large, or that the real one lacks, and can choose the wrong order."], "caution": "The crystal's structure or ground state is in some doubt; see the notes after the results.", "structure": {"cell": {"a": 5.987}, "sites": [["Mo", "4a", 0, 0, 0], ["Mn", "4c", 0.25, 0.25, 0.25], ["Fe", "4d", 0.75, 0.75, 0.75], ["Al", "4b", 0.5, 0.5, 0.5]], "relaxed_in": "r²SCAN", "starting_structure": "a calculated one from the Alexandria database"}, "values": {"log_moment_slope_with_log_volume": 1.49, "hydrostatic_bulk_modulus_GPa": 149}, "ground_state": {"method": "r²SCAN", "program": "dft", "energy_above_hull_meV_per_atom": 99, "magnetic_order": "antiferromagnetic"}, "notes_on_the_results": {"notes": ["With 2% less and more volume (steps of 0.02 in ln V), and the shape and atoms relaxed, in the same magnetic order, the pressure changes by +3.10 and −2.87 GPa, which is a bulk modulus of 149 GPa.", "The integral of the spin density's size, which is 1.51 μB per atom, changes by −3.07% when squeezed and by +2.88% when stretched, so d ln m/d ln V is 1.49.", "The remaining notes are on the crystal's structure and ground state.", "In its magnetic order, a distortion strains the crystal by up to 0.3%, which is averaged out in the structure that is given."]}, "run_times": {"this_property": ["r²SCAN relaxation in a fixed cell, 7 runs (8 atoms, 810 k-points, spin-polarised, 1 step): 8 to 14 s each on 16 vCPUs (AMD EPYC), summing to 82 s."]}}